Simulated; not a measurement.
{"material": "amorphous SiO₂/largely crystalline HfO₂ with an oxide layer of Bi, at 10.9×10¹⁴ cations/cm²", "family": "thinner and thicker dipole layers between amorphous silica and largely crystalline hafnia", "design": {"dopant": "Bi", "codopant": null, "share": 50, "cations": 12}, "added_cations_1e14_per_cm2": {"Bi": 10.88}, "method": "Learned potentials made this structure. NEP89 quenched the two films, and PET-MAD relaxed them, and then, with every mass set to 25 u, melted the middle of the stack at 5000 K, held it at 3200 K for 4.5 ps, cooled it to 1400 K in 9 ps and then to 100 K, and relaxed it. r²SCAN at 500 eV (PAW, Γ point, dipole correction) then relaxed it for up to 12 steps, towards 0.12 eV/Å. Atoms tagged 0 stayed where the potentials put them, and those tagged 2 moved as one body. The undoped stacks' and crystalline oxides' values were calculated beforehand in the DFT code, with the same PAW files. A threshold shift is the vacuum step of a blank, which is the same stack with a layer of HfO₂, less this stack's. The blank's layer has as many cations as this one. What HSE06 adds to the blank is taken from a blank with eight. No cell was tested for whether bonds still join the silica to the hafnia.", "check_against_measurements": "At this dose the method failed its check. With La, Al and Y, mean shifts from the blank were 0.37 V off, where predicting no shift gives 0.29, though the three came out in the measured order. From the stack with no layer, which wasn't the check's zero, they were 0.20 V off. The measured values were interpolated or scaled from other doses, and the other elements and quantities are unchecked at this one. No measured shift was compared for Bi.", "limits": "There is no silicon channel, gate metal or fixed charge, and the layer was put at the interface by hand. The potentials have no explicit long-range electrostatics. PET-MAD's energies favour large dipoles more than r²SCAN's do, so it probably exaggerates differences between layers. The slab's free faces can set its gap. The melt's height is fixed by an assumed volume for each oxide, which the added thickness mostly repeats.", "note": "This is one small glass. Its step scatters from glass to glass by 0.6 to 1.2 V, depending on the layer, so only the mean of many is a prediction. A state's shares are as the DFT code divides it among the atoms, and another division would give other shares.", "zero_of_the_shifts": "The blank only adds HfO₂ to HfO₂, which should shift nothing, yet its vacuum step lies 0.41 ± 0.05 V from that of the stack with no layer, for an unknown cause. So the zero of these shifts is unsure by about that much, and those from the blank were mostly more negative than the measured ones.", "threshold_shift_of_all_cells_V": {"mean": -0.987, "standard_error": 0.062, "cells": 127, "mean_from_the_stack_with_no_layer": -0.577}, "r2SCAN": {"vacuum_step_hafnia_less_silica_eV": -0.217, "slab_gap_eV": 3.115, "highest_filled_state_shares": {"O": 0.83, "Si": 0.0, "Hf": 0.02, "Bi": 0.15}, "lowest_empty_state_shares": {"O": 0.45, "Si": 0.01, "Hf": 0.02, "Bi": 0.52}, "threshold_shift_V": -0.925, "largest_force_left_eV_per_angstrom": 0.083, "dopants": {"Bi": {"effective_coordination_number": 3.62, "oxygen_bond_angstrom": 2.165, "share_of_its_oxygens_on_Si": 0.37, "share_of_its_oxygens_on_Hf": 0.57}}, "Si_O_Si_bridges": 41, "oxygens_on_one_Si": 14, "O_O_bonds": 0}, "structure_from_the_learned_potentials": {"cell_angstrom": [10.5, 10.5, 31.0], "elements": "O O O O O O Si O Si Si Si O O O O O Si Si Si O O O O O O Si Si Si O O O Si O O O O Si O O O O Si O O O O Si Si O O Si Si O O Si O O O O O Si Si Si Si O O O Si O O O Si O O Hf O O Hf O Hf O O O Hf O Hf O O O O Hf O Hf Hf Hf Hf O O O O O O Hf O O O Hf O Hf O O O O Hf O O Hf Hf O O O Hf O O Hf O Hf O O O Hf Hf O O O Hf Hf O O O O Hf O O Bi O O O Bi O O O O Bi Bi O O O O Bi Bi Bi O O O O O Bi Bi O O Bi Bi Bi", "tags": "101110011011010001010010011000100001011110010000100011110011111001010101211122122221221112212111211211222111121122221212211221122111221221112221111111111111111111111111111111", "positions_angstrom": [[7.939, 2.473, 9.924], [5.072, 6.774, 6.352], [6.007, 5.914, 9.644], [7.774, 4.79, 11.338], [10.386, 8.626, 12.432], [7.881, 7.636, 6.015], [1.552, 8.604, 6.358], [6.465, 8.437, 10.749], [4.445, 5.433, 9.573], [4.148, 9.952, 6.19], [7.099, 9.943, 10.841], [3.711, 6.537, 10.492], [2.979, 3.093, 6.26], [3.921, 2.119, 12.149], [3.766, 5.393, 8.082], [9.77, 1.144, 8.447], [4.413, 2.364, 6.491], [10.14, 8.757, 14.082], [8.202, 1.289, 8.851], [4.47, 3.953, 10.25], [1.189, 4.68, 7.841], [5.832, 3.13, 6.183], [0.629, 0.562, 12.113], [2.469, 7.542, 7.222], [9.342, 5.638, 5.294], [1.203, 5.949, 11.39], [4.306, 0.568, 11.685], [9.357, 4.074, 5.741], [6.7, 7.83, 8.207], [0.802, 9.751, 7.221], [1.006, 6.572, 9.853], [0.252, 5.694, 8.702], [4.373, 0.968, 5.643], [9.897, 6.681, 7.702], [2.63, 5.498, 5.759], [8.404, 6.985, 10.125], [3.447, 0.871, 8.644], [6.244, 2.94, 11.999], [0.352, 9.88, 9.873], [4.392, 4.722, 12.807], [10.126, 5.822, 11.923], [7.42, 2.819, 6.463], [1.883, 1.278, 8.461], [1.652, 5.059, 16.806], [0.444, 3.66, 5.653], [4.423, 2.023, 8.079], [1.805, 4.212, 6.385], [0.62, 0.262, 8.46], [3.506, 10.136, 12.711], [3.784, 10.035, 7.783], [9.432, 7.019, 6.162], [6.34, 7.835, 6.629], [1.994, 6.77, 12.538], [9.712, 4.775, 9.58], [6.872, 7.268, 9.675], [1.768, 4.451, 11.215], [8.34, 2.939, 5.055], [7.462, 1.465, 7.396], [0.635, 2.708, 15.907], [3.752, 0.492, 10.168], [4.72, 3.514, 11.8], [9.0, 5.643, 10.781], [5.739, 5.578, 17.166], [3.541, 6.37, 6.807], [8.438, 3.956, 7.139], [5.935, 0.252, 11.656], [2.795, 9.296, 5.485], [7.705, 3.171, 11.388], [5.598, 9.187, 6.065], [7.376, 10.481, 9.343], [0.24, 7.899, 5.618], [10.241, 9.873, 11.411], [7.786, 3.088, 23.927], [1.247, 3.231, 20.021], [10.283, 4.77, 20.558], [6.747, 10.279, 16.585], [7.785, 10.089, 23.928], [3.947, 1.334, 24.424], [6.086, 7.174, 17.192], [1.282, 6.583, 25.519], [7.83, 1.336, 25.884], [10.314, 6.585, 24.125], [10.313, 3.085, 24.127], [7.655, 3.075, 21.8], [2.577, 4.834, 25.895], [1.282, 3.083, 25.52], [1.188, 1.335, 21.879], [1.25, 8.319, 21.834], [8.881, 1.334, 22.317], [7.829, 4.835, 25.882], [6.537, 3.082, 25.514], [10.156, 7.315, 14.802], [9.199, 4.834, 24.412], [2.478, 3.055, 21.803], [5.109, 4.884, 20.56], [4.959, 8.327, 20.594], [0.136, 1.333, 25.94], [4.012, 3.07, 20.415], [9.032, 10.269, 20.283], [5.39, 1.332, 25.945], [2.989, 2.738, 17.378], [6.224, 6.668, 20.296], [1.283, 10.082, 25.52], [0.135, 4.835, 25.941], [2.536, 6.587, 23.938], [6.471, 1.298, 21.438], [6.993, 8.797, 17.82], [8.936, 8.326, 22.178], [1.041, 3.112, 17.849], [10.312, 10.083, 24.129], [0.898, 2.822, 13.31], [3.717, 4.825, 22.259], [5.06, 10.083, 24.132], [6.536, 6.582, 25.513], [2.577, 1.337, 25.896], [5.389, 8.332, 25.945], [2.278, 6.54, 21.852], [9.2, 1.334, 24.412], [3.606, 1.376, 22.398], [2.534, 3.088, 23.937], [7.787, 6.587, 23.927], [7.595, 6.603, 21.798], [9.869, 4.392, 18.325], [2.577, 8.336, 25.894], [3.949, 8.333, 24.422], [3.741, 8.525, 18.636], [7.659, 10.087, 21.764], [5.389, 4.833, 25.945], [7.829, 8.335, 25.882], [8.712, 9.465, 14.362], [2.486, 10.175, 21.824], [10.348, 1.292, 20.379], [0.135, 8.332, 25.942], [5.06, 3.083, 24.132], [1.174, 6.27, 19.952], [6.536, 10.082, 25.514], [9.2, 8.333, 24.412], [6.66, 3.501, 19.882], [6.417, 8.465, 22.045], [8.976, 6.356, 20.319], [5.061, 6.582, 24.13], [3.947, 4.833, 24.424], [2.534, 10.089, 23.938], [8.982, 4.756, 22.257], [9.745, 3.464, 14.558], [0.864, 9.655, 14.696], [6.476, 9.469, 19.629], [1.369, 10.164, 19.938], [7.29, 0.431, 14.683], [3.734, 6.557, 20.429], [8.86, 8.314, 17.753], [8.473, 1.988, 15.344], [4.033, 10.259, 20.501], [5.195, 1.425, 19.743], [10.062, 6.809, 16.845], [3.708, 8.354, 22.272], [0.073, 1.473, 18.391], [8.942, 2.686, 12.304], [7.142, 4.755, 17.014], [2.22, 9.875, 18.022], [10.217, 8.271, 20.261], [4.04, 6.807, 12.516], [9.124, 2.976, 20.368], [6.47, 4.798, 22.067], [4.914, 5.124, 18.495], [4.645, 5.346, 15.97], [1.192, 8.034, 17.653], [8.061, 3.216, 18.149], [0.489, 2.75, 11.256], [1.172, 4.808, 22.063], [8.6, 10.149, 11.464], [3.05, 3.948, 15.647], [1.909, 0.741, 13.883], [2.819, 6.482, 18.333]]}, "structure_after_r2SCAN": {"cell_angstrom": [10.5, 10.5, 31.0], "elements": "O O O O O O Si O Si Si Si O O O O O Si Si Si O O O O O O Si Si Si O O O Si O O O O Si O O O O Si O O O O Si Si O O Si Si O O Si O O O O O Si Si Si Si O O O Si O O O Si O O Hf O O Hf O Hf O O O Hf O Hf O O O O Hf O Hf Hf Hf Hf O O O O O O Hf O O O Hf O Hf O O O O Hf O O Hf Hf O O O Hf O O Hf O Hf O O O Hf Hf O O O Hf Hf O O O O Hf O O Bi O O O Bi O O O O Bi Bi O O O O Bi Bi Bi O O O O O Bi Bi O O Bi Bi Bi", "tags": "101110011011010001010010011000100001011110010000100011110011111001010101211122122221221112212111211211222111121122221212211221122111221221112221111111111111111111111111111111", "positions_angstrom": [[7.925, 2.456, 9.925], [5.072, 6.774, 6.352], [6.035, 5.882, 9.591], [7.768, 4.782, 11.308], [10.52, 8.462, 12.316], [7.881, 7.636, 6.015], [1.552, 8.604, 6.358], [6.47, 8.408, 10.739], [4.47, 5.412, 9.569], [4.148, 9.952, 6.19], [7.154, 9.894, 10.833], [3.764, 6.533, 10.484], [2.979, 3.093, 6.26], [4.001, 2.077, 12.146], [3.766, 5.393, 8.082], [9.77, 1.144, 8.447], [4.413, 2.364, 6.491], [10.452, 8.472, 13.994], [8.202, 1.289, 8.851], [4.529, 3.935, 10.256], [1.189, 4.68, 7.841], [5.832, 3.13, 6.183], [0.612, 0.461, 12.189], [2.469, 7.542, 7.222], [9.342, 5.638, 5.294], [1.209, 5.893, 11.36], [4.384, 0.539, 11.657], [9.357, 4.074, 5.741], [6.7, 7.83, 8.207], [0.802, 9.751, 7.221], [1.012, 6.569, 9.842], [0.252, 5.694, 8.702], [4.373, 0.968, 5.643], [9.897, 6.681, 7.702], [2.63, 5.498, 5.759], [8.415, 6.975, 10.117], [3.447, 0.871, 8.644], [6.311, 2.923, 12.037], [0.375, 9.88, 9.864], [4.418, 4.679, 12.812], [10.137, 5.775, 11.899], [7.42, 2.819, 6.463], [1.883, 1.278, 8.461], [2.861, 4.509, 16.713], [0.444, 3.66, 5.653], [4.423, 2.023, 8.079], [1.805, 4.212, 6.385], [0.62, 0.262, 8.46], [3.624, 10.053, 12.656], [3.784, 10.035, 7.783], [9.432, 7.019, 6.162], [6.34, 7.835, 6.629], [2.021, 6.678, 12.514], [9.704, 4.77, 9.548], [6.884, 7.243, 9.666], [1.754, 4.404, 11.117], [8.34, 2.939, 5.055], [7.462, 1.465, 7.396], [1.206, 2.456, 15.852], [3.778, 0.49, 10.156], [4.786, 3.479, 11.804], [9.006, 5.622, 10.766], [6.71, 5.153, 17.036], [3.541, 6.37, 6.807], [8.438, 3.956, 7.139], [6.009, 0.25, 11.609], [2.795, 9.296, 5.485], [7.761, 3.168, 11.399], [5.598, 9.187, 6.065], [7.457, 10.438, 9.343], [0.24, 7.899, 5.618], [10.296, 9.779, 11.414], [8.76, 2.761, 23.794], [2.187, 2.849, 19.889], [11.246, 4.442, 20.417], [7.188, 10.074, 16.399], [8.76, 9.762, 23.795], [4.922, 1.007, 24.292], [6.785, 6.784, 16.897], [2.256, 6.256, 25.387], [8.804, 1.009, 25.752], [11.288, 6.258, 23.993], [11.288, 2.758, 23.995], [8.597, 2.765, 21.68], [3.551, 4.507, 25.763], [2.257, 2.756, 25.387], [2.15, 1.004, 21.784], [2.204, 7.98, 21.697], [9.868, 1.031, 22.183], [8.804, 4.508, 25.75], [7.511, 2.755, 25.381], [10.5, 7.008, 14.675], [10.174, 4.507, 24.279], [3.444, 2.713, 21.673], [6.054, 4.551, 20.41], [5.901, 7.99, 20.402], [1.11, 1.006, 25.807], [4.96, 2.729, 20.267], [9.972, 9.929, 20.186], [6.364, 1.006, 25.812], [3.804, 1.982, 17.178], [7.172, 6.313, 20.147], [2.257, 9.755, 25.387], [1.11, 4.508, 25.809], [3.51, 6.26, 23.805], [7.453, 0.945, 21.268], [7.657, 8.48, 17.452], [9.901, 7.994, 22.066], [1.965, 2.712, 17.727], [11.286, 9.756, 23.996], [1.117, 2.736, 13.241], [4.684, 4.514, 22.103], [6.035, 9.756, 24.0], [7.511, 6.255, 25.38], [3.551, 1.01, 25.764], [6.364, 8.005, 25.812], [3.256, 6.203, 21.717], [10.174, 1.007, 24.28], [4.586, 1.047, 22.252], [3.509, 2.761, 23.804], [8.761, 6.26, 23.794], [8.541, 6.271, 21.654], [10.865, 4.06, 18.238], [3.552, 8.009, 25.761], [4.923, 8.006, 24.29], [4.582, 8.244, 18.461], [8.646, 9.785, 21.698], [6.364, 4.506, 25.812], [8.803, 8.008, 25.749], [9.06, 9.192, 14.405], [3.455, 9.845, 21.7], [11.296, 0.966, 20.294], [1.11, 8.005, 25.809], [6.035, 2.756, 24.0], [2.138, 5.936, 19.804], [7.511, 9.755, 25.382], [10.174, 8.006, 24.279], [7.605, 3.182, 19.767], [7.39, 8.18, 21.809], [9.938, 6.037, 20.193], [6.035, 6.255, 23.998], [4.922, 4.506, 24.291], [3.509, 9.762, 23.805], [9.942, 4.417, 22.112], [10.243, 3.37, 14.71], [1.229, 9.311, 14.558], [7.272, 9.088, 19.261], [2.311, 9.87, 19.826], [7.785, 0.306, 14.558], [4.671, 6.234, 20.23], [9.555, 8.076, 17.457], [9.056, 1.751, 15.301], [4.99, 9.921, 20.373], [6.136, 1.06, 19.593], [10.775, 6.589, 16.73], [4.678, 8.006, 22.119], [0.962, 1.096, 18.277], [9.045, 2.725, 12.264], [8.252, 4.599, 17.104], [3.054, 9.591, 17.857], [11.164, 7.958, 20.162], [4.051, 6.77, 12.518], [10.054, 2.647, 20.229], [7.414, 4.476, 21.942], [5.802, 4.748, 18.327], [5.903, 4.506, 15.766], [2.018, 7.735, 17.421], [9.039, 2.882, 18.097], [0.534, 2.652, 11.26], [2.138, 4.473, 21.919], [8.642, 10.026, 11.505], [4.151, 3.35, 15.558], [2.043, 0.592, 13.896], [3.692, 6.194, 18.173]]}, "run_times": ["melt and quench of 2 cells with the learned potential PET-MAD, 64 runs (174 atoms): 2,103 to 5,799 s each on 4 vCPUs (AMD EPYC, Intel Xeon).", "r²SCAN relaxation, 127 runs (174 atoms): 125 to 728 s each on 16 vCPUs (AMD EPYC, Intel Xeon).", "HSE06 single point, 4 runs (174 atoms): 515 to 901 s each on 16 vCPUs (AMD EPYC)."]}